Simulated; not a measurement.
{"formula": "TaVSe3", "space_group": "C2/m", "property": "relaxed structure and formation energy", "method": {"name": "r²SCAN+rVV10", "program": "dft", "known_error": "On layered crystals in our tests, it missed measured formation enthalpies by 0.08 eV per atom and volumes by 1.9% on average. Its competing phases and elements may have used any of our builds. Put on one zero, their energies agreed within 0.13 meV per atom in nine of ten, but about one magnetic run in fifty ended in another state."}, "notes": ["The values with spin–orbit coupling rest on a further run, with no atom moved and the spins started along c. All the others leave it out.", "The hull is built from a list of measured and predicted phases of these elements, in the same method. Most of those were relaxed by a learned potential and then loosely by DFT, which in a few left the potential's cell as it was.", "In our tests the cohesive energies of 22 transition metals missed by 0.4 eV per atom on average, and a compound carries its elements' errors in proportion.", "A label such as Se1 counts that element's sites, in the structure's order.", "The formation energy is relative to bcc Ta, bcc V and trigonal Se.", "Its gap is called direct or indirect in the zone of the magnetic cell, which is twice as large as the crystal's primitive cell and folds its bands.", "r²SCAN+rVV10 can choose the wrong magnetic order, or give one to a crystal that really has none."], "caution": "Some of these results are doubtful; see the notes after them.", "structure": {"cell": {"a": 13.388, "b": 3.334, "c": 11.797, "beta": 124.88}, "sites": [["Ta", "4i", 0.1508, 0, 0.3947], ["V", "4i", 0.4491, 0, 0.8673], ["Se", "4i", 0.124, 0, 0.0247], ["Se", "4i", 0.23, 0, 0.6547], ["Se", "4i", 0.4759, 0, 0.2876]], "relaxed_in": "r²SCAN+rVV10", "before_relaxation": {"source": "a calculated one from the Open Quantum Materials Database", "space_group": "C2/m", "cell": {"a": 14.027, "b": 3.306, "c": 11.856, "beta": 125.99}, "sites": [["Ta", "4i", 0.1465, 0, 0.3927], ["V", "4i", 0.4483, 0, 0.8664], ["Se", "4i", 0.1179, 0, 0.0242], ["Se", "4i", 0.2397, 0, 0.6591], ["Se", "4i", 0.4749, 0, 0.2814]]}}, "values": {"formation_energy_eV_per_atom": -0.824, "energy_above_hull_meV_per_atom": 196, "cohesive_energy_eV_per_atom": 5.1, "band_gap_eV": 0.17, "gap_is_direct": false, "least_direct_gap_eV": 0.33, "density_g_per_cm3": 7.21, "volume_Å3_per_atom": 21.6, "magnetic_order": "antiferromagnetic", "kind_of_order_is_decided_in_this_method": true, "net_moment_μB_per_formula_unit": 0.0, "formation_energy_with_spin_orbit_eV_per_atom": -0.824, "band_gap_with_spin_orbit_eV": 0.16, "dimensions_of_bonding": 2, "is_polar": false, "nearest_neighbours_Å": {"Ta–Se": 2.54, "V–Se": 2.54}, "neighbours": {"Ta": "5 Se (2 at 2.54, 2 at 2.59 and 1 at 2.61 Å), 4 Ta (2 at 2.91 and 2 at 3.33 Å) and 2 V at 3.06 Å", "V": "6 Se at 2.54 to 2.61 Å, 3 V (1 at 2.60 and 2 at 3.33 Å) and 2 Ta at 3.06 Å [VSe₆ trigonal prism]", "Se1": "4 V (2 at 2.60 and 2 at 2.61 Å)", "Se2": "1 V at 2.55 Å and 3 Ta (2 at 2.59 and 1 at 2.61 Å)", "Se3": "1 V at 2.54 Å and 2 Ta at 2.54 Å"}, "lowest_mixture_of_other_formulas": [{"formula": "Ta3VSe6", "space_group": "P6_322", "share_of_atoms": 0.5, "formation_energy_eV_per_atom": -1.02, "structure_is_from": "the Materials Project"}, {"formula": "V3Se4", "space_group": "C2/m", "share_of_atoms": 0.35, "formation_energy_eV_per_atom": -1.055, "structure_is_from": "the Materials Project"}, {"formula": "TaSe2", "space_group": "P6_3/mmc", "share_of_atoms": 0.15, "formation_energy_eV_per_atom": -0.938, "structure_is_from": "the Materials Project"}], "energy_above_that_mixture_meV_per_atom": 196}, "notes_on_the_results": {"notes": ["DFT reaches this structure both by itself and after a learned potential has taken the relaxation's first steps. No distortion of lower symmetry was looked for, except any that an order of spins or orbitals brings, so the crystal may be unstable against one.", "Through its 5 Se, Ta shares edges with 4 Ta and 2 V, and a corner with 1 V. Through its 6 Se, V shares a face with 1 V, edges with 2 Ta and 4 V, and a corner with 1 Ta.", "The strongest bonds, judged by their lengths, form layers, and the shortest contact between those is Se–Se at 3.60 Å.", "Another structure of this formula, one from OQMD in space group C2/m too but with its atoms arranged differently, lies 46 meV per atom below the crystal. That structure has a formation energy of −0.870 eV per atom and 21.0 Å³ per atom, and is listed with 10 atoms in its primitive cell. On its own mesh of k-points, that structure's gap is zero in r²SCAN+rVV10 (a full calculation may find another magnetic order, and a gap that differs by about 1 eV).", "In its magnetic order, a distortion strains the crystal by up to 0.2% and shifts atoms by up to 0.03 Å, which is averaged out in the structure that is given.", "Spin–orbit coupling changes the gap by at most a third, and on average narrows the direct gaps by under a third of the least one, so the bands are taken not to be inverted by it. Its band edges weren't searched for again with spin–orbit coupling, so its gap with that may be too wide.", "Calculated moments can open a gap as narrow as this crystal's in one that is really a metal, as r²SCAN's do in TaSe₂, though a real gap may also be wider."]}, "run_times": {"relaxation_and_ground_state": ["The learned potential PET-OMat, first guess at the structure, which DFT may not use (10 atoms): 9 s on 4 vCPUs (AMD EPYC).", "r²SCAN+rVV10 single point, 3 runs (10 atoms, 48 k-points, spin-polarised): 34 to 40 s each on 4 vCPUs (Intel Xeon), summing to 1.9 min.", "r²SCAN+rVV10 single point, 22 runs (light settings): from 11 s (10 atoms, 240 k-points) to 73 s (20 atoms, 120 k-points, spin-polarised) on 16 vCPUs, summing to 13 min.", "r²SCAN+rVV10 relaxation, 10 runs: from 15 s (10 atoms, 80 k-points, 5 steps) to 2.8 min (20 atoms, 60 k-points, spin-polarised, 9 steps) on 16 vCPUs (Intel Xeon), summing to 12 min.", "r²SCAN+rVV10 single point with band energies, 4 runs (20 atoms, spin-polarised): from 22 s (32 k-points, bands at 15 k-points) to 2.6 min (96 k-points, bands at 176 k-points) on 16 vCPUs (Intel Xeon), summing to 6.1 min.", "r²SCAN+rVV10+SOC single point with band energies (20 atoms, 32 k-points, bands at 15 k-points): 92 s on 16 vCPUs (Intel Xeon).", "Together these used 9.0 vCPU-hours."]}}